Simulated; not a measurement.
{"formula": "AuGaBi3", "space_group": "Ima2", "property": "optical response and colour of a metal", "method": {"name": "r²SCAN+rVV10", "program": "dft", "known_error": "In our tests on 21 metals, its reflectance near 633 nm missed the measured one by 4 percentage points in the median, but by 19 to 28 in copper, TiN and AuAl₂, and in an earlier test by 38 in VN."}, "notes": ["The spectrum is that of independent particles, without local fields or spin–orbit coupling. The free electrons' damping isn't calculated, but taken as 0.1 eV. The transitions between bands are smeared by 0.1 eV, and their lifetimes, which would smooth peaks and dips, are left out.", "A reflectance is a flat surface's at normal incidence, and the colour is that of its mirror reflection in daylight. They and ε are means over polarisations. The film is free-standing and has that mean ε, and the sunlight is AM1.5G. The sphere is far smaller than the wavelength, and a value for a range is a mean over photon energy.", "r²SCAN+rVV10 puts the filled d bands of Au too high, so any transitions from them begin too low, in a true metal by some tenths of an eV.", "The lowest plasmon is taken as the first energy at which ε₁ rises through zero with an ε₂ under 2, or under 5 if that zero is sharp. The strongest peak of energy loss can lie far higher. Over 8 eV ε₁ often grazes zero, so the plasmon can be many eV wide, and another zero could have counted. Its energy hasn't been tested against measurement."], "structure": {"cell": {"a": 11.748, "b": 6.994, "c": 6.781}, "sites": [["Au", "4b", 0.25, 0.0193, 0], ["Ga", "4b", 0.25, 0.1576, 0.3387], ["Bi", "4b", 0.25, 0.6306, 0.1175], ["Bi", "8c", 0.0139, 0.2203, 0.0548]], "relaxed_in": "r²SCAN+rVV10", "starting_structure": "a calculated one from the Alexandria database"}, "values": {"unscreened_plasma_energy_of_free_electrons_eV": 3.98, "least_unscreened_plasma_energy_over_polarisations_eV": 2.79, "polarisation_of_plasmon_and_onset": "along c", "lowest_plasmon_eV": 13.19, "interband_onset_eV": null, "reflectance_percent": {"450 nm": 67, "550 nm": 72, "633 nm": 75, "650 nm": 75}, "permittivity_at_633_nm": {"ε1": -16, "ε2": 28}, "interband_ε2": {"0.5 eV": 116, "0.75 eV": 80, "1 eV": 68, "1.25 eV": 59, "1.5 eV": 43, "2 eV": 27, "3 eV": 13, "5 eV": 4.9}, "plasmonic_quality_−ε1/ε2_at_633_nm": 0.56, "colour_CIELAB": {"L*": 88, "a*": 2, "b*": 4, "C*": 4}, "sunlight_absorbed_by_an_opaque_piece_percent": 27, "daylight_through_a_10_nm_film_percent": 17, "width_of_hyperbolic_range_eV": 0.0, "absorption_of_a_small_sphere_in_water_um2_per_um3": {"400 to 700 nm": 11, "700 to 1350 nm": 2.1}, "mean_interband_ε2_from_800_to_2500_nm": 69}, "ground_state": {"method": "r²SCAN+rVV10", "program": "dft", "energy_above_hull_meV_per_atom": 133, "magnetic_order": "none"}, "notes_on_the_results": {"notes": ["The free electrons' plasma energy is 3.98 eV (4.3 along a, 2.8 along b and 4.6 along c). The plasmon is given for light polarised along c, where the crystal conducts best. With the transitions between bands, the lowest plasmon lies at 13.19 eV, where that polarisation's ε₁ rises through zero and ε₂, with the free electrons' part, is 0.81.", "For light polarised along c, the ε₂ of the transitions between bands is already over 1 at 0.3 eV, the lowest energy that is looked at, so no onset is given. A clear window, in which it stays under 1 just above the plasmon, is looked for only where the plasmon lies under 5 eV.", "At 633 nm, by axis, ε is −23 + 15i along a, −3.6 + 49i along b and −20 + 20i along c. Depending on the polarisation, it reflects 81% along a, 68% along b and 76% along c, a contrast of 13 points.", "The absorption of a small sphere of it in water has no strong, clear peak between 0.5 and 5 eV, but rises to 108 μm² per μm³ by 5 eV. The sphere's plasmon needs ε₁ near −3.5 and a small ε₂.", "From 0.39 eV to 1.90 eV, ε₁ is negative for one polarisation and positive for another. But to count as hyperbolic it has to be larger in size than ε₂ in both, and no such range is 0.05 eV wide. Within that stretch it comes nearest at 1.21 eV, where ε is −39 + 73i along a, 29 + 51i along b and −35 + 62i along c.", "The remaining notes are on the crystal's structure and ground state.", "Spin–orbit coupling takes the ground state's density of states at the Fermi level from 0.29 to 0.36 per eV per atom."]}, "run_times": {"this_property": ["r²SCAN+rVV10 single point with independent-particle optics (10 atoms, 240 k-points, 120-point k-mesh for the optics, 154 bands, k·p interpolation between the k-points): 2.1 min on 4 vCPUs (Intel Xeon)."]}}